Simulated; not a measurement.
{"step": "Ru(tmm)* → Ru* + tmm*", "abbreviations": {"tmm": "trimethylenemethane, C4H6"}, "face": "RuAl(110)", "about": "Part of a network of reactions for the thermal atomic layer deposition of RuAl on itself. The slab was cut from the crystal at rev-vdW-DF2's lattice (a = 2.993 Å), and is 6.3 Å thick, with its lowest 50% of atoms held and Al and Ru outermost. In rev-vdW-DF2 its surface energy is 42% above that of the lowest face that was tried, (100), at chemical potentials midway between those of the film's equilibria with its two neighbouring solids. In rev-vdW-DF2's tests of this slab with Cl, CO and an adatom, a finer k-mesh than the energies' moved an energy of adsorption by up to 0.007 eV (0.4%), a wider cell (where the site was the same) by 0.01 eV (0.6%), and more held layers by 0.05 eV (2.7%), where the percentages are of those energies' mean size. The clean slab has no moment in rev-vdW-DF2, but r²SCAN+rVV10 has a magnetic state that is 1 meV an atom lower, which isn't used.", "method": "Plane-wave PAW DFT in our DFT code. rev-vdW-DF2 made the structures and vibrations, from starts that learned potentials proposed, and r²SCAN+rVV10, optB88-vdW and RPBE are single points on those structures. optB88-vdW is close kin to rev-vdW-DF2, so their agreement shows little, and RPBE has no dispersion, so it binds large fragments too weakly. A star marks what is adsorbed. Each fragment is alone in its cell on a clean face, where a film that grows is crowded and rough. Energies are electronic, with no zero-point energy unless they say so. The slab is Al32Ru32, with its lowest 32 atoms held, in a cell of 1.01 nm² by 22.5 Å, with a dipole correction. Its k-mesh is 2×2 shifted for structures and 3×3 for energies, which are extrapolated from a Gaussian smearing of 0.2 eV. Each energy had a search for lower electronic states. rev-vdW-DF2's also tested for a magnet, and the other methods have spin only where it found one. Wavenumbers are with the slab held still, so by the reduced mass the stretch of a bond to one of its atoms is too low, by up to about half where that atom is much the lighter. Reactants and products are each at their lowest found, and apart, from runs that aren't among those timed here. Atoms count as bonded within 1.22 times the sum of their covalent radii plus 0.1 Å, and hollows of different stacking aren't told apart.", "search": "The learned potential PET-MAD began 32 scans, and refined the lowest, which it also tried at 24 other places. Another learned potential climbed from 32 copies of the lowest tops. DFT tried 4 of the lowest paths, and a lower one may exist. Moves between sites and conformers are taken to be faster than the step. One calculator jumped between all these structures, which is the likely cause of any warning on its trajectory's energy.", "known_errors": ["Against 15 barriers of small molecules on Ru, Rh, Ir and NiAl, derived from measurements (three are those of functionals that match molecular beams, one of them RPBE), the mean absolute error was 0.41 eV (46% of the mean size) in rev-vdW-DF2, 0.50 (55%) in r²SCAN+rVV10, 0.35 (39%) in optB88-vdW and 0.16 (18%) in RPBE. On average rev-vdW-DF2 put the 7 from the gas 0.56 eV (77%) too low, the 5 splittings on the surface 0.29 eV (31%) too low and the 3 recombinations 0.28 eV (22%) too high. In rev-vdW-DF2, 29 differences between them of over 0.2 eV (0.87 on average) were 58% off, and 86% had the right sign. So rev-vdW-DF2 missed our pass mark (0.2 eV and 25%, with differences under 50% off and 85% right in sign). RPBE met it. Trends between faces are barely tested. No measured case had a halogen, a precursor or a large ligand, or was on Mo or a silicide.", "In all 26 whole reactions that were checked against tabulated enthalpies (of metal halides, carbonyls and RuO₄), all four methods put the way from the gaseous precursor to the film too far uphill, by a mean 1.6 to 1.9 eV a molecule (47% to 57% of the mean size). Their spread doesn't show this error, and how it's shared among the steps is unknown.", "A random 162 steps were searched again on PET-MAD alone, about three times as hard and from another seed. In rev-vdW-DF2 its top was over 0.1 eV lower (about 14% of a typical barrier) in 24, and that much higher in 11. Only 10 of the lower ones were converged saddles that lead to the products, and those were at most 0.5 eV lower.", "As a test of the program alone, VASP made r²SCAN+rVV10 single points on the same structures for 1099 steps of smaller fragments without spin. Its barriers differed from our DFT code's by a mean 0.004 eV (0.6% of their mean size), and by at most 0.03."], "outcome": "The top is a saddle that was converged on DFT's forces, with a negative curvature along its mode. DFT relaxations from its two sides gave the structures before and after it. Those could stop at 0.05 eV/Å, so either may be a shelf and no true minimum.", "top_above_the_reactants_eV": {"rev-vdW-DF2": 0.86, "r²SCAN+rVV10": 0.96, "optB88-vdW": 0.81, "RPBE": 0.91, "range": "0.15 eV, 17% of their mean size (0.15 eV without RPBE)"}, "reaction_energy_eV": {"rev-vdW-DF2": 0.38, "r²SCAN+rVV10": 0.48, "optB88-vdW": 0.35, "RPBE": 0.39, "range": "0.13 eV, 32% of their mean size (0.13 eV without RPBE)", "signs": "agree"}, "rates": {"about": "By transition-state theory, at kT/h over the highest in free energy of the top and the two sides, with no tunnelling, diffusion or count of equivalent paths. Where two fragments meet, a constant is per site, and is to be multiplied by both coverages. The adsorbate's atoms vibrate harmonically on a rigid slab, with imaginary modes and those under 50 cm⁻¹ raised to that, which understates the entropy of what is loosely bound.", "°C": [200, 300, 400], "forward": {"rev-vdW-DF2_zero_point_change_to_the_top_eV": 0.0, "rev-vdW-DF2_prefactor_over_the_top_at_300_°C_per_s": "6.6e+12", "log10_rate_constant_per_s": {"rev-vdW-DF2": [3.6, 5.2, 6.4], "r²SCAN+rVV10": [2.5, 4.3, 5.6], "optB88-vdW": [4.1, 5.7, 6.8], "RPBE": [3.1, 4.8, 6.0], "range": [1.6, 1.4, 1.2], "range_without_RPBE": [1.6, 1.4, 1.2]}}, "backward": {"rev-vdW-DF2_zero_point_change_to_the_top_eV": -0.05, "rev-vdW-DF2_prefactor_over_the_top_at_300_°C_per_s": "3.2e+12", "log10_rate_constant_per_s": {"rev-vdW-DF2": [8.0, 8.8, 9.3], "r²SCAN+rVV10": [7.8, 8.7, 9.3], "optB88-vdW": [8.1, 8.9, 9.4], "RPBE": [7.5, 8.4, 9.0], "range": [0.6, 0.5, 0.4], "range_without_RPBE": [0.3, 0.2, 0.1]}}}, "in_rev-vdW-DF2": {"apart": {"Ru(tmm)*": "Ru to 2 Al and 2 Ru; C to 1 Ru (×2); C to 2 Ru; H to 1 Ru", "Ru*": "Ru to 2 Al and 2 Ru", "tmm*": "C to 1 Ru (×4)"}, "along_the_path": {"before": {"eV_against_the_top_on_the_structures_mesh": -0.73, "parting_Ru1–C2_Å": 2.06, "bonded": "Ru to 2 Al and 2 Ru; C to 1 Ru (×3)"}, "top": {"eV_against_the_top_on_the_structures_mesh": 0.0, "parting_Ru1–C2_Å": 2.64, "bonded": "Ru to 2 Al and 2 Ru; C to 1 Ru (×4)"}, "after": {"eV_against_the_top_on_the_structures_mesh": -0.43, "parting_Ru1–C2_Å": 3.7, "bonded": "Ru to 2 Al and 2 Ru; C to 1 Ru (×4)"}}, "at_the_top": {"bonds_to_the_slab_Å": {"Ru1–Ru(s)": [2.33, 2.42], "Ru1–Al(s)": [2.4, 3.14], "C2–Ru(s)": [2.43], "C5–Ru(s)": [2.17], "C6–Ru(s)": [2.18], "C9–Ru(s)": [2.24]}, "own_bonds_Å": {"Ru1–H3": 1.98, "C2–C5": 1.44, "C5–C6": 1.48, "C5–C9": 1.44}, "bader_charge_e": -1.05, "bader_charges_e": {"Ru1": -0.47, "C2": -0.23, "C5": -0.06, "C6": -0.16, "C9": -0.21}, "work_function_eV": {"clean": 4.91, "with_it": 4.29}, "d_band_centre_of_the_bonded_atoms_when_clean_eV": -0.83, "largest_move_of_a_slab_atom_Å": 0.29, "wavenumbers_cm-1": "162i 101 109 126 146 209 227 333 376 396 419 561 600 633 745 827 887 912 953 987 1017 1100 1268 1304 1369 1400 1436 2522 2944 2969 3015 3060 3068", "structure_Å": "Ru1 0.00 0.00 1.63; C2 1.26 -2.22 2.28; H3 1.07 -1.21 2.77; H4 0.56 -2.97 2.67; C5 2.67 -2.53 2.25; C6 3.68 -1.47 2.19; H7 4.65 -1.78 2.61; H8 3.36 -0.53 2.67; C9 2.99 -3.94 2.21; H10 4.05 -4.20 2.36; H11 2.31 -4.64 2.69; Al(s) -2.17 1.67 0.09; Al(s) 1.44 -0.82 -0.10; Ru(s) -1.36 -0.84 -0.06; Ru(s) 0.44 1.74 0.01; Ru(s) 2.16 -3.21 0.26; Ru(s) 3.97 -0.81 0.13"}}, "run_times": ["a search for a fragment's poses with the learned potential PET-MAD (75 atoms): 461 s on 16 vCPUs (AMD EPYC).", "a search for a step's saddles with the learned potential PET-MAD (75 atoms): 419 s on 16 vCPUs (AMD EPYC).", "rev-vdW-DF2 search for a saddle and its ends in our DFT code, with the learned potential PET-MAD choosing the steps, 2 runs (75 atoms): 586 to 1,835 s each on 16 vCPUs (Intel Xeon).", "rev-vdW-DF2 relaxation of a slab in our DFT code (64 atoms): 22 s on 16 vCPUs (AMD EPYC).", "rev-vdW-DF2 single point on a slab in our DFT code, with a search for lower electronic states, 3 runs (64 to 75 atoms): 40 to 566 s each on 16 vCPUs (AMD EPYC, Intel Xeon).", "r²SCAN+rVV10 single point on a slab in our DFT code, with a search for lower electronic states, 2 runs (64 to 75 atoms): 60 to 94 s each on 16 vCPUs (AMD EPYC).", "optB88-vdW single point on a slab in our DFT code, with a search for lower electronic states, 2 runs (64 to 75 atoms): 61 to 76 s each on 16 vCPUs (Intel Xeon).", "RPBE single point on a slab in our DFT code, with a search for lower electronic states, 2 runs (64 to 75 atoms): 22 s each on 16 vCPUs (Intel Xeon).", "searches for saddles and their ends with a learned potential, and not DFT (75 atoms): 23 s on one shared H100.", "rev-vdW-DF2 force constants of an adsorbate by finite differences in our DFT code, 2 runs (75 atoms): 249 to 307 s each on 16 vCPUs (AMD EPYC)."]}